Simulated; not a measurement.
{"formula": "YAgSnSe3", "space_group": "Cmcm", "property": "orbital make-up of the electronic states", "method": {"name": "r²SCAN, with Löwdin's projections of the states", "program": "our DFT code", "known_error": "In our tests on 61 crystals, our DFT code and VASP agreed within 0.05 eV on a centre and 1 point on a share nine times in ten, but another choice of orbitals often changes a share by 10 to 60% of itself, and typically moves a centre by 0.1 eV, or by 0.3 for an early metal's d and 0.7 for a metal's p."}, "notes": ["Our DFT code projects the states on free atoms' orbitals, made orthogonal by Löwdin's method, and our own script averages over energy, so counts and shares are approximate.", "A shell's centre is the mean energy of the middle 80% of its filled states, over all its element's atoms, and its marks are the means around their 10% and 90% points. Its count includes its share of the bonds, so a formally empty shell has one too.", "Energies are from the valence-band top, and states are counted down to −12 eV, or −17 for Y 4d, Sn 5s, Sn 5p and Se 4p. A shell may have gaps between its marks, so its centre is a mean and needn't be a level. Weight in a distant band can pull a mark far out, and the centre too.", "The shares of the highest filled and the lowest empty state are means over any states that are degenerate with them. Those within 0.3 eV can differ, since a flatter band nearby can outweigh that state.", "The rest of the states lies in shells that aren't named, such as most elements' outer s, or in no orbital, as between the atoms. Most metals' empty p shells aren't projected on, so their neighbours' counts and shares take in part of that weight.", "The d shell of Y is wide enough to take in part of the neighbours' states, so its weight in the filled states can be too high.", "These states are calculated without spin–orbit coupling, which would split Se 4p and Sn 5p.", "The remaining notes are on the crystal's structure and ground state.", "r²SCAN puts Cu's and Ag's filled d levels too high, so such a compound's gap is typically 0.6 to 1.1 eV too narrow, and can close."], "structure": {"cell": {"a": 4.114, "b": 13.544, "c": 10.736}, "sites": [["Ag", "4c", 0, 0.4705, 0.25], ["Y", "4a", 0, 0, 0], ["Sn", "4c", 0, 0.7569, 0.25], ["Se", "4c", 0, 0.0962, 0.25], ["Se", "8f", 0, 0.3569, 0.0562]], "relaxed_in": "r²SCAN", "starting_structure": "a calculated one from the Open Quantum Materials Database"}, "values": {"filled_shells": {"Ag 4d": {"electrons_per_atom": 9.7, "centre_eV": -4.2, "lower_mark_eV": -4.9, "upper_mark_eV": -2.1}, "Y 4d": {"electrons_per_atom": 1.8, "centre_eV": null, "lower_mark_eV": null, "upper_mark_eV": -1.0}, "Sn 5s": {"electrons_per_atom": 1.9, "centre_eV": -5.91, "lower_mark_eV": -7.6, "upper_mark_eV": -1.1}, "Sn 5p": {"electrons_per_atom": 1.5, "centre_eV": null, "lower_mark_eV": null, "upper_mark_eV": -1.5}, "Se 4p": {"electrons_per_atom": 4.7, "centre_eV": -2.45, "lower_mark_eV": -4.9, "upper_mark_eV": -0.7}}, "shares_within_0.3_eV_of_the_valence_band_top_percent": {"Se 4p": 70, "Sn 5s": 11, "Ag 4d": 10, "Y 4d": 4, "Sn 5p": 2, "the rest": 3}, "shares_within_0.3_eV_of_the_conduction_band_bottom_percent": {"Sn 5p": 42, "Y 4d": 36, "Se 4p": 10, "Ag 4d": 2, "the rest": 10}, "shares_of_the_highest_filled_state_percent": {"Se 4p": 66, "Sn 5s": 16, "Ag 4d": 12, "Sn 5p": 2, "the rest": 3}, "shares_of_the_lowest_empty_state_percent": {"Sn 5p": 43, "Y 4d": 36, "Se 4p": 8, "Ag 4d": 2, "the rest": 10}}, "ground_state": {"method": "r²SCAN", "program": "our DFT code", "energy_above_hull_meV_per_atom": 91, "magnetic_order": "none"}, "notes_on_the_results": {"notes": ["Part of Y 4d lies far down, among the s bands, which pull its lower mark down to −10.9 eV, and can pull its centre too, which comes out at −3.18 eV, so neither is given as a value.", "Part of Sn 5p lies far down, among the s bands, which pull its lower mark down to −11.2 eV, and can pull its centre too, which comes out at −3.92 eV, so neither is given as a value."]}, "run_times": {"this_property": ["Our DFT code, r²SCAN single point with density of states (12 atoms, 147 k-points, 1,176-point k-mesh for the density of states): 39 s on 16 vCPUs (AMD EPYC)."]}}